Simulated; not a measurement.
{"material": "amorphous Ti₅₆Zr₃₅Al₉ oxide", "nominal_atomic_percent": {"Al": 3.05, "O": 66.16, "Ti": 18.95, "Zr": 11.84}, "how_its_cells_were_made": "The learned potential PET-MAD-S 1.6 cooled 6 melts of about 100 atoms (starting temperature 3300 to 3700 K) at 72 to 82 K/ps, with its pressure corrected to DFT's, to 45% of their starting temperature, and then to 300 K in a few ps. VASP, in r²SCAN+rVV10 without spin, then relaxed each glass's atoms and volume at 0 K. Springs kept the hot anions from pairing. So fast a quench leaves more disorder than a real glass has, and the composition may really crystallise or unmix.", "cell": "Number 6 of 6. One cell's values scatter about the glass's.", "atoms_in_the_cell": {"Al": 2, "O": 65, "Ti": 19, "Zr": 12}, "structure": {"method": "A learned potential's quench, last relaxed in r²SCAN+rVV10 by our DFT code.", "cubic_cell_side_angstrom": 10.411, "positions_angstrom": {"Al": [[6.56, 6.54, 9.84], [3.62, 6.25, 3.45]], "O": [[10.17, 7.91, 8.45], [1.28, 8.38, 6.56], [1.19, 2.65, 6.13], [4.6, 7.82, 3.0], [8.64, 0.44, 2.28], [7.75, 3.01, 4.44], [10.11, 9.8, 4.64], [1.16, 5.84, 6.93], [0.88, 6.49, 0.05], [5.0, 2.09, 9.02], [6.29, 2.23, 6.74], [4.2, 8.3, 6.68], [5.53, 2.31, 3.68], [0.05, 7.13, 4.93], [8.4, 8.17, 6.25], [2.77, 8.49, 0.9], [4.86, 7.44, 10.2], [1.4, 10.03, 9.77], [3.28, 6.01, 1.68], [3.56, 2.68, 6.99], [6.2, 7.18, 8.03], [2.95, 7.36, 4.78], [4.24, 10.33, 3.06], [2.84, 7.51, 8.56], [8.75, 5.77, 6.9], [7.64, 3.2, 1.48], [2.29, 3.17, 1.87], [3.51, 0.75, 0.82], [7.63, 8.06, 9.99], [6.04, 0.47, 0.92], [0.86, 8.03, 2.78], [9.07, 6.53, 1.38], [0.07, 2.21, 3.7], [4.59, 0.6, 5.79], [5.01, 3.33, 1.34], [9.78, 8.93, 0.55], [2.6, 4.93, 4.18], [2.47, 10.01, 4.91], [6.1, 7.43, 4.99], [6.51, 10.03, 4.5], [7.77, 5.62, 3.57], [0.11, 4.4, 8.88], [8.18, 5.72, 9.46], [9.92, 0.23, 7.73], [3.58, 5.25, 7.14], [1.99, 2.81, 9.26], [7.53, 3.15, 8.81], [6.35, 4.97, 6.49], [10.28, 2.57, 0.69], [8.31, 0.92, 5.6], [2.74, 2.19, 4.15], [2.25, 0.36, 7.48], [9.17, 3.04, 6.96], [5.2, 5.39, 3.41], [6.68, 10.28, 7.58], [10.15, 4.5, 4.6], [6.52, 8.57, 1.81], [5.55, 4.92, 9.47], [8.01, 0.84, 9.77], [4.41, 9.97, 8.94], [0.55, 4.88, 2.27], [3.01, 5.01, 9.96], [1.13, 0.31, 2.07], [6.28, 5.93, 1.25], [8.26, 8.04, 3.5]], "Ti": [[4.64, 5.06, 0.78], [9.32, 7.18, 10.19], [4.61, 8.22, 8.48], [1.05, 9.15, 1.28], [6.98, 6.69, 6.43], [1.12, 8.74, 4.55], [2.62, 1.37, 5.81], [6.52, 7.08, 3.01], [2.72, 6.88, 6.64], [10.05, 7.11, 6.75], [2.61, 6.82, 10.36], [8.32, 9.34, 4.81], [6.54, 1.44, 5.0], [8.82, 4.44, 8.28], [1.46, 3.77, 3.57], [9.46, 2.93, 5.13], [0.83, 9.56, 8.07], [5.21, 0.77, 7.56], [10.09, 1.46, 2.09]], "Zr": [[9.71, 6.24, 3.26], [3.84, 1.88, 2.49], [5.19, 3.93, 7.68], [4.64, 9.32, 1.38], [1.86, 3.94, 7.51], [1.09, 4.14, 0.42], [2.84, 1.05, 9.41], [6.64, 3.99, 2.99], [6.63, 2.27, 0.08], [4.48, 9.07, 4.74], [8.24, 1.31, 7.74], [7.84, 9.75, 0.77]]}}, "density": {"method": "The volume that VASP's r²SCAN+rVV10 gave after the learned potential's quench.", "known_error": "It was 4% from the measured density (root mean square) in 45 oxide glasses and dense films.", "g_per_cm3": 4.56}, "thermal_conductivity": {"method": "Calculated by the harmonic theory of Allen and Feldman, in r²SCAN+rVV10 without spin, by our plane-wave PAW DFT code. That relaxed the cell's atoms again at its volume, to 0.003 eV/Å, and found its force constants by perturbation theory, at 500 eV and Γ. They were interpolated to 4×4×4 wavevectors, with the long-ranged forces of the Born charges. A mode's diffusivity sums its couplings to the others by the heat flux, and we gave that sum's delta function a Gaussian's standard deviation of 1.2 meV, which is four spacings of the lower half of the modes. The modes have Bose–Einstein statistics, and the structure is frozen at every temperature. Anharmonicity, the long free paths of sound waves, any electrons' heat and a film's interfaces are left out.", "known_error": "It usually reads low, and it failed its check on films. For about 55 bulk oxide glasses at room temperature, it gave a median 0.8 of the measured value, and 0.65 to 1.1 for eight in ten. About a quarter of those were measured as diffusivities, which we multiplied by our own heat capacities. For 19 oxide and nitride films the median was 0.8 too, but that range was 0.5 to 1.6, and it predicted the changes between one laboratory's films no better than assuming none. In–Zn and In–Ga–Zn oxides read 0.45 to 0.75, and no oxide of Hf or Zr could be checked. Other temperatures are nearly unchecked, and the cold values can be much lower still, as Si₃N₄'s was at 100 K.", "at_300_k_w_per_m_k": 1.13, "along_x_y_and_z_at_300_k_w_per_m_k": [1.12, 1.16, 1.11], "by_temperature_w_per_m_k": {"100 K": 0.513, "150 K": 0.751, "200 K": 0.922, "250 K": 1.04, "300 K": 1.13, "400 K": 1.24, "500 K": 1.3, "600 K": 1.33}}, "dielectric_response": {"method": "Perturbation theory in r²SCAN+rVV10 by our DFT code, on a shifted 2×2×2 mesh, with the ions' part from the harmonic modes at Γ. One soft mode can dominate that part in a cell.", "known_error": "These weren't themselves checked against measurements. In 356 oxide cells both constants were a median 2% above those of a method in VASP, whose static constant erred by about 25% against measured oxides. That one was 1.6 to 1.8 times too high for five of nine films with much La or Zr, and only 0.4 to 0.6 of the four highest measured constants, those of Nb₂O₅, SrTa₂O₆, LaLuO₃ and a bismuth borate.", "electronic_dielectric_constant": 5.11, "static_dielectric_constant": 23.8, "mean_born_charges_e": {"Al": 3.39, "O": -2.57, "Ti": 4.97, "Zr": 5.5}}, "run_times": ["r²SCAN+rVV10 relaxation, perturbation theory with a field and Allen–Feldman sums in our DFT code (98 atoms): 353 s on 16 vCPUs (AMD EPYC)."]}